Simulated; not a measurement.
{"formula": "Rb2La2IrO7", "space_group": "R-3c", "property": "refractive index and optical absorption", "method": {"name": "r²SCAN by independent particles, moved to HSE06's gap, without excitons, local fields, phonons or spin–orbit coupling", "program": "dft", "known_error": "We have no test on magnets, and in our tests on 54 other crystals with direct gaps over 1.2 eV, it missed the refractive index measured below the gap by 3% on average."}, "notes": ["Spin–orbit coupling, which is left out, may change the gap and this spectrum.", "The onsets share the error of HSE06's gap. In our one test on a magnet of a 4d or 5d metal HSE06's gap was about 2 eV wider than the measured one, and in 44 magnetic insulators of 3d metals it missed by 0.7 eV on average.", "The remaining notes are on the crystal's structure and ground state.", "With spin–orbit coupling a gap in r²SCAN is usually too narrow, so it needn't be nearer the real one than the gap without.", "The magnetic orders were compared without spin–orbit coupling, which is strong on Ir, and can change which is lowest.", "r²SCAN can choose the wrong magnetic order, or give one to a crystal that really has none."], "caution": "Some of these results are doubtful; see the notes after them.", "values": {"refractive_index_at_long_wavelengths": 2.2, "electronic_permittivity": 4.86, "refractive_index_at_589_nm": 2.46, "refractive_index_at_589_nm_by_polarisation": {"across c": 2.52, "along c": 2.34}, "birefringence_at_long_wavelengths": 0.099, "birefringence_at_589_nm": 0.238, "abbe_number": null, "onset_of_direct_absorption_at_1_per_μm_eV": 2.3, "onset_above_band_gap_eV": 0.07, "onset_of_direct_absorption_at_10_per_μm_eV": 2.42, "direct_absorption_at_589_nm_per_μm": 0, "efficiency_of_an_ideal_solar_cell_0.5_μm_thick_by_direct_absorption_percent": 16.2}, "structure": {"cell": {"a": 5.763, "c": 39.646}, "sites": [["Rb", "12c", 0, 0, 0.087], ["La", "12c", 0, 0, 0.1918], ["Ir", "6b", 0, 0, 0], ["O", "6a", 0, 0, 0.25], ["O", "36f", 0.0183, 0.4345, 0.1929]], "relaxed_in": "r²SCAN", "starting_structure": "a guess, made by putting other elements into another crystal's structure, and relaxing or resizing it with learned potentials"}, "ground_state": {"method": "r²SCAN", "program": "dft", "energy_above_hull_meV_per_atom": 0, "magnetic_order": "antiferromagnetic"}, "notes_on_the_results": {"notes": ["Every transition is moved up by 1.16 eV, which makes the least direct gap 2.24 eV, as in HSE06. That is also its band gap, to within 0.02 eV.", "The transition across r²SCAN's least direct gap is forbidden or nearly so: its Kane energy 2|p|²/m is under 0.01 eV. No transition at that point up to 3.0 eV higher has a mean Kane energy of 1 eV.", "The polarisations' onsets lie close together: their spread, from where one reaches 1 per μm to where all do, is 0.03 eV.", "Up to 9 eV, the mean ε₂, smoothed by 0.1 eV, has peaks of 2.5 at 2.5 eV, 4.2 at 3.7 eV, 0.87 at 5.4 eV and 6.6 at 7.2 eV.", "The mean index doesn't rise from 656 nm to 486, where it is 2.37 and 2.01, so it has no Abbe number.", "Sunlight (AM1.5G) offers 10.2 mA/cm² above the band gap of 2.23 eV, of which a film 500 nm thick on a mirror, with no reflection at its front, absorbs 9.1. With only the radiative loss of a perfect absorber with that gap, a film's efficiency would be 16.2%. That is as uncertain as the absorption near the edge.", "The shift exceeds the gap that it corrects, so the strength of the absorption near the edge is uncertain. Where that absorption is strong, the index is uncertain too, even at long wavelengths. In a magnet one shift for all transitions is crude, and those within an ion's own shell, which colour many such crystals, are missing. If p, d or f levels of Ir form a band edge, spin–orbit coupling mixes them, which can brighten a weak or forbidden transition, though not one that parity forbids. r²SCAN misplaces the f levels of La, so the transitions from or to them are unreliable.", "The order of its spins splits polarisations that the given structure makes alike, so the spread of the onsets is unsure, and the birefringence may owe something to that order.", "The remaining notes are on the crystal's structure and ground state.", "The ground state's band edges weren't searched for again with spin–orbit coupling, so its gap with that may be too wide.", "Without a U, the gap in r²SCAN of a compound with moments on an open d shell can be several times too narrow."]}, "run_times": {"this_property": ["HSE06 single point with band energies (48 atoms, 12 k-points, bands at 7 k-points, spin-polarised): 4.2 min on 32 vCPUs (Intel Xeon).", "r²SCAN single point with independent-particle optics (48 atoms, 72 k-points, 470 bands, k·p interpolation between the k-points, spin-polarised): 8.9 min on 16 vCPUs (Intel Xeon).", "r²SCAN single point with independent-particle optics (48 atoms, 72 k-points, 1 k-point for the optics, 179 empty bands, spin-polarised): 4.5 min on 16 vCPUs (Intel Xeon).", "Together these used 5.8 vCPU-hours."]}}